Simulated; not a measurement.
{"formula": "ZnSiP2", "space_group": "I-42d", "property": "surface energy and band edges", "of": {"face": "(1 0 1)", "terminations": ["P, with Zn at 0.60 Å beneath it as cut", "Zn, with P at 0.68 Å beneath it as cut"]}, "method": {"name": "r²SCAN on a slab", "program": "dft"}, "notes": ["The cut breaks 9.5 Zn–P (2.36 Å) and 3.2 Si–P (2.26 Å) bonds per nm², for the two new faces together.", "The slab's two sides differ, so its energy and stress are their means, and any pair of numbers is in the order of the terminations.", "The slab is bare and stoichiometric. A learned potential (PET-OMat) chose its cut.", "The remaining notes are on the crystal's structure and ground state.", "The gap in r²SCAN is typically 20 to 30% too narrow, by our tests."], "caution": "Some of these results are doubtful; see the notes after them.", "values": {"mean_surface_energy_J_per_m2": null, "ionisation_energy_eV": null, "electron_affinity_eV": null}, "structure": {"cell": {"a": 5.377, "c": 10.466}, "sites": [["Zn", "4a", 0, 0, 0], ["Si", "4b", 0, 0, 0.5], ["P", "8d", 0.2668, 0.25, 0.125]], "relaxed_in": "r²SCAN", "starting_structure": "a calculated one from the Open Quantum Materials Database", "slab": {"atoms": 80, "thickness_A": 23.9, "surface_cell": {"a": 6.47, "b": 9.98, "gamma": 101.5}}}, "ground_state": {"method": "r²SCAN", "program": "dft", "energy_above_hull_meV_per_atom": 0, "magnetic_order": "none"}, "notes_on_the_results": {"notes": ["As cut, the slab has an electric field inside, from a polar cut or from charge that passes between its sides, and it wasn't relaxed. Another termination of this face needn't have one. Such a field tilts a slab's levels, and makes its energy depend on its thickness. So its figures are unreliable, and none is given as a value."], "on_the_method": {"known_error": "None applies, since it gives no value."}}, "run_times": {"this_property": ["The learned potential PET-OMat, first guess at the structure, which DFT may not use (8 atoms): 9 s on 4 vCPUs (Intel Xeon).", "The learned potential PET-OMat, screening and relaxations of candidate slabs, 3 runs (at most 128 atoms): from 67 s (1 face) to 5.2 min (13 faces) on 16 vCPUs (AMD EPYC), summing to 7.5 min.", "r²SCAN relaxation in a fixed cell, 6 runs (cell with vacuum): from 21 s (24 atoms, 9 k-points, 3 steps) to 26 min (64 atoms, 15 k-points, 12 steps) on 16 vCPUs, summing to 33 min.", "r²SCAN single point, 6 runs: from 6 s (16 atoms, 45 k-points) to 37 s (24 atoms, 16 k-points, cell with vacuum) on 4 vCPUs (AMD EPYC), summing to 89 s.", "r²SCAN single point, 14 runs: from 8 s (16 atoms, 126 k-points) to 24 min (80 atoms, 54 k-points, cell with vacuum) on 16 vCPUs, summing to 40 min.", "r²SCAN single point with band energies, 3 runs (cell with vacuum): from 2.1 min (64 atoms, 18 k-points, bands at 18 k-points) to 7.2 min (80 atoms, 8 k-points, bands at 18 k-points) on 16 vCPUs, summing to 11 min.", "r²SCAN single point with band energies (8 atoms, 75 k-points, bands at 1 k-point): 2 s on 4 vCPUs (AMD EPYC).", "HSE06 single point with band energies (8 atoms, 75 k-points, bands at 2 k-points): 15 s on 16 vCPUs (AMD EPYC).", "HSE06 single point, 3 runs (cell with vacuum): from 52 s (24 atoms, 4 k-points) to 23 min (48 atoms, 6 k-points) on 16 vCPUs, summing to 40 min.", "Together these used 35 vCPU-hours.", "These runs were for 5 cuts of its faces together."]}}